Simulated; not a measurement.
{"formula": "Cu2HgGeTe2Se2", "space_group": "C2", "property": "point defect", "of": {"defect": "N on Se's site"}, "method": {"name": "HSE06 supercell at one k-point, with the atoms held where r²SCAN+rVV10 left them after a search in PBEsol, and corrected for its size", "program": "VASP 6.6.1, with our DFT code for the band gap and the permittivities, and pydefect 0.10.1 for the correction", "known_error": "Only two deep acceptors' levels were checked, which were 0.06 and 0.13 eV deeper than measured; those tests had no host whose gap r²SCAN closes."}, "notes": ["Charges from +1 to −1 were calculated, in a supercell of 48 atoms whose images lie 11.1 Å apart. There, at one mean-value k-point, away from Γ, VASP relaxed eight defect structures with PBEsol, and then, with r²SCAN+rVV10, the best at each charge that the defect held. A relaxation stops, often at its first step in the second functional, once it is predicted to gain under 4 meV more in the first or 8 meV in the second, and that gain is counted. One that runs out of steps may have up to 50 meV left. The size correction (after Kumagai and Oba) uses a static permittivity of 16.2 to 19.0 by axis, from our DFT code's perturbation theory with r²SCAN. That functional gives this crystal next to no gap, so the permittivity is a rough one, from a coarse k-mesh that avoids the points of high symmetry.", "A shallow level's depth isn't the hybrid's own, since the model takes its mass and permittivity from the study in r²SCAN.", "The remaining notes are on the crystal's structure and ground state.", "r²SCAN+rVV10 puts Cu's and Ag's filled d levels too high, so such a compound's gap is typically 0.6 to 1.1 eV too narrow, and can close."], "caution": "Some of these results are doubtful; see the notes after them.", "values": {"host_band_gap_eV": 0.42, "stable_charges": [0, -1], "transition_levels": [{"charges": "0/-1", "above_valence_band_eV": 0.06, "below_conduction_band_eV": 0.36, "kind": "shallow acceptor"}]}, "structure": {"cell": {"a": 12.838, "b": 5.965, "c": 5.95, "beta": 116.75}, "sites": [["Cu", "4c", 0.2498, 0, 0.2773], ["Hg", "2a", 0, 0.5035, 0], ["Ge", "2b", 0, 0.0315, 0.5], ["Te", "4c", 0.1416, 0.7773, 0.8699], ["Se", "4c", 0.134, 0.2424, 0.3976]], "relaxed_in": "r²SCAN+rVV10", "starting_structure": "a calculated one from the Open Quantum Materials Database"}, "ground_state": {"method": "r²SCAN+rVV10", "program": "our DFT code", "energy_above_hull_meV_per_atom": 20, "magnetic_order": "none"}, "notes_on_the_results": {"notes": ["VASP then ran HSE06 on two of the defect's structures and on the perfect cell, with the atoms held. Those are the states that were stable in r²SCAN or might become so, and the hybrid hasn't tested any other charge. The valence-band top is the perfect cell's highest level, moved by r²SCAN's step from its k-point to the true top, and the gap of 0.4 eV is HSE06's by our DFT code. Spin–orbit coupling is left out, and may narrow that gap by up to a few tenths of an eV.", "As the Fermi level rises through the gap, the defect's charge goes from 0 to −1. (0/−1) is shallow: no deeper state of its hole was found, and a hydrogen-like model with a calculated band mass of 1.3 free-electron masses binds it by roughly 0.06 eV. No positive state was found to be stable in the gap.", "Counting from the valence-band top, the study from r²SCAN+rVV10's energies, in the same gap, has (0/−1) shallow, about 0.06 eV from the valence-band top by a hydrogen-like model.", "At a charge of −1, it has 1 Ge at 1.85 Å, 2 Cu at 1.95 Å and 1 Hg at 2.27 Å, where Se had 2 Cu at 2.40 Å, 1 Ge at 2.42 Å and 1 Hg at 2.71 Å.", "In HSE06 some of the charge is in a band at a charge of 0, so that state is left out.", "These further numbers aren't settled. A state at a charge of 0 isn't counted, since some of the charge is in a band. If it is counted, then by HSE06's own states, at 0 and −1, (0/−1) lies 0.05 eV inside the valence band. The energy of so spread a hole depends on the cell. At its one k-point, the perfect crystal's highest filled level lies 0.25 eV below the valence-band top, and the hole gains up to 0.11 eV by exchange with itself.", "With so narrow a gap in r²SCAN the bands are far from parabolic, so the band mass is rough, and so is a shallow level's depth. Only the nearest neighbours are listed, so longer bonds may be left out.", "In r²SCAN+rVV10 the crystal's bands meet or nearly do, so its step to the valence-band top is rough."]}, "run_times": {"this_property": ["Our DFT code, r²SCAN single point (8 atoms, 48 k-points): 11 s on 4 vCPUs (AMD EPYC).", "Our DFT code, r²SCAN single point (8 atoms, 432 k-points): 17 s on 16 vCPUs (AMD EPYC).", "Our DFT code, r²SCAN single point with band energies (8 atoms, 216 k-points, bands at 282 k-points): 35 s on 16 vCPUs (AMD EPYC).", "Our DFT code, r²SCAN single point with band energies, 3 runs (8 atoms): from 13 s (5×5×5 k-mesh, bands at 4 k-points) to 29 s (216 k-points, bands at 15 k-points) on 4 vCPUs (AMD EPYC), summing to 69 s.", "Our DFT code, HSE06 single point with band energies, 2 runs (8 atoms, 75 k-points): 2.3 min (bands at 2 k-points) and 2.4 min (bands at 5 k-points) on 16 vCPUs (AMD EPYC).", "Our DFT code, HSE06 single point (8 atoms, 75 k-points): 1.8 min on 16 vCPUs (AMD EPYC).", "Our DFT code, r²SCAN DFPT permittivity and Born charges with their ground state (8 atoms, 42 k-points): 3.1 min on 16 vCPUs (AMD EPYC).", "Our DFT code, r²SCAN DFPT Γ-point phonons with their ground state (8 atoms, 42 k-points): 14 min on 16 vCPUs (AMD EPYC).", "pydefect, finite-size charge corrections, 8 runs: 2 to 4 s each on 4 vCPUs, summing to 20 s.", "Its runs, timed or not, include those on the perfect crystal, and the semilocal search for the defect's structures."]}}